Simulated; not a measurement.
{"formula": "RbMgVBr6", "space_group": "C2", "property": "magnetic ground state among collinear orders", "method": {"name": "r²SCAN+U+rVV10 (U = 1 eV on V)", "program": "dft", "known_error": "On oxides and halides with a U in our tests, it told rightly whether a magnet has a net moment or is an antiferromagnet in 158 of 184, missed measured ordered moments by 0.3 μB on average, and gave an order to 10 of 11 that really have none. Its competing phases and elements may have used any of our builds. Put on one zero, their energies agreed within 0.13 meV per atom in nine of ten, but about one magnetic run in fifty ended in another state."}, "notes": ["The moments are spins alone, and a site's is that within a sphere whose radius is about 0.4 of its atom's shortest bond.", "The crystal's structure is within 0.1 Å of space group P312.", "In our tests on five chlorides and bromides, the gap in r²SCAN with a U was up to 1.5 eV too narrow.", "With a U, an order of the d orbitals can distort a crystal far more than it really does."], "caution": "Some of these results are doubtful; see the notes after them.", "structure": {"cell": {"a": 6.728, "b": 11.664, "c": 7.542, "beta": 90.34}, "sites": [["Rb", "2a", 0, 0, 0], ["Mg", "2b", 0, 0.3332, 0.5], ["V", "2b", 0, 0.6676, 0.5], ["Br", "4c", 0.127, 0.5053, 0.7], ["Br", "4c", 0.1752, 0.8125, 0.6977], ["Br", "4c", 0.1909, 0.1801, 0.6967]], "relaxed_in": "r²SCAN+U+rVV10 (U = 1 eV on V)", "starting_structure": "a calculated one from the Alexandria database"}, "values": {"magnetic_order": "ferromagnetic", "kind_of_order_is_decided_in_this_method": false, "net_moment_μB_per_formula_unit": 2.0, "magnetisation_T": 0.079, "site_moments_μB": {"V": 1.85}, "list_of_orders": [{"order": "spins opposed in 2/3 of the V–V pairs at 6.73 Å and all at 7.54 Å", "energy_meV_per_magnetic_atom": -0.2}, {"order": "spins opposed in 2/3 of the V–V pairs at 6.73 Å and none at 7.54 Å", "energy_meV_per_magnetic_atom": -0.1}, {"order": "spins opposed in none of the V–V pairs at 6.73 Å and all at 7.54 Å", "energy_meV_per_magnetic_atom": -0.1}, {"order": "parallel spins", "energy_meV_per_magnetic_atom": 0}]}, "ground_state": {"method": "r²SCAN+U+rVV10", "program": "dft", "energy_above_hull_meV_per_atom": 39}, "notes_on_the_results": {"notes": ["By their coarse meshes of k-points, the list's energies can be several meV off.", "The lowest orders that were compared lie within 1 meV per magnetic atom of each other, so in this method the crystal would order only below about 10 K, if at all, unless other pairs of spins couple more strongly.", "The crystal's relaxation began in space group P312 with 9 atoms in the primitive cell, and didn't keep that symmetry.", "The magnetic order is undecided, since the lowest states are too close to rank with confidence. One of them has opposed spins and no net moment, and the values are for another.", "No state is clearly lower than this one, of those found from seven collinear starts. The list's distances and energies, per V, are from rougher runs with fewer k-points, on the structure relaxed from parallel spins. With the full k-points, and relaxed only where that promised a gain, the best other state lies 0.2 meV per V lower. That is so slight that parallel spins are shown by convention. The gap depends on the order: in r²SCAN+U+rVV10 and on the same k-points, another state, with opposed spins and no net moment, has a gap that is 0.11 eV wider. The list leaves out the state without moments, which lies at +1923.", "The electrons with a U may settle in several states, and this is the lowest that a search found in this cell. The orbitals with a U have less symmetry than the starting structure, and the atoms were free to follow. A run that starts from free atoms' orbitals, with high parallel spins, ends instead in a metal. That lies 40 meV per atom above the lowest state that a search of the orbitals finds, with both on a starting guess that a learned potential had relaxed and DFT hadn't."]}}